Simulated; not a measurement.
{"series": "Zn in place of Si at the grain boundaries of TiSi2 (C54)", "what_changes": "the boundary", "about": "These values are gathered from the members' own records, and the series may have further members that aren't given here. A pair of members is compared in the methods that have both. The methods disagree on it if two put it in opposite orders, each by more than any stated margin, and it's otherwise too close to tell if one is within that margin. Signs are counted likewise. A percentage is null where the mean size is within the margin. Agreement between methods doesn't show that they're right.", "quantities": [{"quantity": "segregation energy, in eV: the guest's lowest form at the boundary less its lowest in the bulk, so negative where it's bound", "methods_and_checks": ["r²SCAN relaxations, from a learned potential's search, with the other methods as single points on those structures, scaled to their own lattices. They're at 0 K, with one guest in a small periodic cell. A guest is kept to its named sort of site, in the bulk too, though it may prefer another. In our tests on 6 cases in conducting compounds, twice the area moved the lowest segregation energy by 0.03 eV on average (3% of the mean size, and at most 0.05 eV), and the change in the work of separation by 0.02 eV on average (2% of the mean size, and at most 0.03 eV). Harder searches on other potentials found a form over 0.05 eV lower, in the bulk or at the boundary, in 1 of 20 random cases, and on the faces in 1 of 20. The wider cells were of NiAl, RuAl and TiN, the searches were in those, ZrN and TaN, and neither had a silicide or an antisite. Too few measurements could be compared to pass or fail our segregation energies in conducting compounds. Against the only one, a loosely measured free energy in NiAl, r²SCAN bound the guest too strongly, by 438% of the measured size."], "members": [{"member": "(011) twin boundary", "r²SCAN": -0.19, "PBEsol": -0.2, "RPBE": -0.16}, {"member": "(131) twin boundary", "r²SCAN": -0.57, "PBEsol": -0.51, "RPBE": -0.46}], "agreement": {"margin": 0.05, "all methods": {"on_each_member's_sign": {"agree": 2, "disagree": 0}, "on_each_pair's_order": {"agree": 1, "disagree": 0}}, "PBEsol against r²SCAN": {"on_each_member's_sign": {"agree": 2, "disagree": 0}, "on_each_pair's_order": {"agree": 1, "disagree": 0}, "mean_difference": 0.025, "mean_absolute_difference_as_percent_of_the_mean_size": 9.2, "mean_absolute_difference_in_changes_between_members_as_percent_of_their_mean_size": 18.4}, "RPBE against r²SCAN": {"on_each_member's_sign": {"agree": 2, "disagree": 0}, "on_each_pair's_order": {"agree": 1, "disagree": 0}, "mean_difference": 0.07, "mean_absolute_difference_as_percent_of_the_mean_size": 18.4, "mean_absolute_difference_in_changes_between_members_as_percent_of_their_mean_size": 21.1}}}, {"quantity": "change in the ideal work of separation, in eV for each guest, when the boundary is parted into two free faces, with the guest in its lowest form on or just under either face", "methods_and_checks": ["r²SCAN relaxations, from a learned potential's search, with the other methods as single points on those structures, scaled to their own lattices. They're at 0 K, with one guest in a small periodic cell. A guest is kept to its named sort of site, in the bulk too, though it may prefer another. In our tests on 6 cases in conducting compounds, twice the area moved the lowest segregation energy by 0.03 eV on average (3% of the mean size, and at most 0.05 eV), and the change in the work of separation by 0.02 eV on average (2% of the mean size, and at most 0.03 eV). Harder searches on other potentials found a form over 0.05 eV lower, in the bulk or at the boundary, in 1 of 20 random cases, and on the faces in 1 of 20. The wider cells were of NiAl, RuAl and TiN, the searches were in those, ZrN and TaN, and neither had a silicide or an antisite. Too few measurements could be compared to pass or fail our changes to cohesion in conducting compounds. r²SCAN had the right sign for 0 of 2 guests that mechanical tests find to strengthen NiAl's boundaries, or for 2 of 2 with the guest left where the cut finds it. No other compound was checked."], "members": [{"member": "(011) twin boundary", "note": "Relaxed again without the guest, the host of the lowest form on the faces ends in another form, 0.14 eV below the clean parted cell in r²SCAN. The guest's energies there count from that host. If it takes that form only once the guest has gone, they're too high by as much.", "r²SCAN": -0.92, "PBEsol": -1.01, "RPBE": -1.02}, {"member": "(131) twin boundary", "r²SCAN": -0.36, "PBEsol": -0.43, "RPBE": -0.46}], "agreement": {"margin": 0.05, "all methods": {"on_each_member's_sign": {"agree": 2, "disagree": 0}, "on_each_pair's_order": {"agree": 1, "disagree": 0}}, "PBEsol against r²SCAN": {"on_each_member's_sign": {"agree": 2, "disagree": 0}, "on_each_pair's_order": {"agree": 1, "disagree": 0}, "mean_difference": -0.08, "mean_absolute_difference_as_percent_of_the_mean_size": 12.5, "mean_absolute_difference_in_changes_between_members_as_percent_of_their_mean_size": 3.6}, "RPBE against r²SCAN": {"on_each_member's_sign": {"agree": 2, "disagree": 0}, "on_each_pair's_order": {"agree": 1, "disagree": 0}, "mean_difference": -0.1, "mean_absolute_difference_as_percent_of_the_mean_size": 15.6, "mean_absolute_difference_in_changes_between_members_as_percent_of_their_mean_size": 0.0}}}]}